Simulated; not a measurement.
{"formula": "Na3Cr2SbS6", "space_group": "C2/m", "property": "effective masses", "method": {"name": "r²SCAN without spin–orbit coupling or phonons, as the bare bands' conductivity masses, averaged over each edge's carriers at 300 K", "program": "The DFT code and BoltzTraP2 26.3.1", "known_error": "We have no test on magnets, whose masses depend strongly on the functional."}, "notes": ["A carrier's mass is the harmonic mean over directions.", "The distance to the next band is the least at one k-point, among the states within 0.1 eV of the edge.", "A density-of-states mass is that of one band with both spins which would hold as many carriers.", "The moments are held in their order, which a real crystal may have lost at 300 K. Another order, even of nearly the same energy, can halve or double a heavy mass.", "Coordinates of k are in the reciprocal axes of the conventional cell.", "The remaining notes are on the crystal's structure and ground state.", "r²SCAN can choose the wrong magnetic order, or give one to a crystal that really has none."], "caution": "Some of these results are doubtful; see the notes after them.", "structure": {"cell": {"a": 6.42, "b": 11.133, "c": 6.898, "beta": 108.35}, "sites": [["Na", "2a", 0, 0, 0], ["Na", "4g", 0, 0.34, 0], ["Cr", "4h", 0, 0.1673, 0.5], ["Sb", "2d", 0, 0.5, 0.5], ["S", "4i", 0.2087, 0, 0.7094], ["S", "8j", 0.2485, 0.1811, 0.2908]], "relaxed_in": "r²SCAN", "starting_structure": "a calculated one from the Alexandria database"}, "values": {"electron_mass_mₑ": 1.6, "electron_masses_by_direction_mₑ": {"at 8° from [101]": 1.0, "along b": 1.5, "at 12° from [10−1]": 3.8}, "electron_density_of_states_mass_mₑ": 1.7, "effective_density_of_conduction_states_at_300_K_per_cm3": 5.4e+19, "conduction_bottom_at": "near k = (0.23, 1, 0.32)", "distance_to_the_next_conduction_band_of_its_spin_eV": 0.1, "distance_to_the_conduction_bottom_of_the_other_spin_eV": 0.76, "hole_mass_mₑ": 2.0, "hole_masses_by_direction_mₑ": {"at 5° from a": 1.4, "at 5° from the normal to the ab plane": 2.3, "along b": 2.8}, "hole_density_of_states_mass_mₑ": 1.2, "effective_density_of_valence_states_at_300_K_per_cm3": 3.3e+19, "valence_top_at": "zone-boundary point k = (0, 0, 0.5)", "distance_to_the_next_valence_band_of_its_spin_eV": 1.47, "distance_to_the_valence_top_of_the_other_spin_eV": 0.58}, "ground_state": {"method": "r²SCAN", "program": "dft", "energy_above_hull_meV_per_atom": 57, "magnetic_order": "ferromagnetic", "kind_of_order_is_decided_in_this_method": false}, "notes_on_the_results": {"notes": ["The gap of these bands, 0.66 eV, is well under HSE06's, 1.30, but HSE06 can overstate the gaps of such compounds, so either may be the nearer.", "The remaining notes are on the crystal's structure and ground state.", "The magnetic order is undecided, since the lowest states are too close to rank with confidence.", "The gap depends on the order: in r²SCAN and on the same k-points, another state, with opposed spins and no net moment, has a gap that is 0.24 eV wider.", "Without a U, the gap in r²SCAN of a compound with moments on an open d shell can be several times too narrow."]}, "run_times": {"this_property": ["r²SCAN single point with band energies, 6 runs (12 atoms, 192 k-points, spin-polarised): from 13 s (bands at 1 k-point) to 37 s (bands at 320 k-points) on 16 vCPUs (Intel Xeon), summing to 2.7 min.", "BoltzTraP2, band interpolation and Boltzmann transport (12 atoms, 5 bands, 585 irreducible k-points): 6 s on 4 vCPUs (AMD EPYC).", "Together these used 43 vCPU-minutes."]}}